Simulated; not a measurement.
{"formula": "LaYO3", "space_group": "Pnma", "property": "point defect", "of": {"defect": "interstitial H"}, "method": {"name": "DD-RSH-CAM supercell at one k-point, with the atoms relaxed from where r²SCAN left them after a search in PBEsol, and corrected for its size, with r²SCAN's changes of energy in a larger supercell of 200 atoms", "program": "VASP 6.6.1, with our DFT code for the band gap and the permittivities, and pydefect 0.10.1 for the correction", "known_error": "Hydrogen's levels were 0.13 eV from measured ones on average in eight semiconductors, though in wide gaps it came out deep where a shallow state is also seen; those tests had no larger supercell and no relaxation in the hybrid."}, "notes": ["Charges from +1 to −3 were calculated, in a supercell of 80 atoms whose images lie 11.8 Å apart. There, at one mean-value k-point, away from Γ, VASP relaxed 34 defect structures with PBEsol, and then, with r²SCAN, the best at each charge that the defect held. A relaxation stops, often at its first step in the second functional, once it is predicted to gain under 4 meV more in the first or 8 meV in the second, and that gain is counted. One that runs out of steps may have up to 50 meV left. The size correction (after Kumagai and Oba) uses a static permittivity of 29 to 58 by axis.", "The study in r²SCAN has these doubts. A charge more negative than −1 would be unusual for this defect, and isn't counted. Its last electrons may be trapped on the host's atoms beside it. Whether a charge more negative than −1 is stable isn't known, since that turns on an energy that this method can't give. The hybrid started only from its structures, so a level beside a charge of −2 isn't settled here either.", "Only its likeliest places were calculated, so a lower one may have been missed. Only the nearest neighbours are listed, so longer bonds may be left out.", "In our tests on nine oxides of Zn, Cd or main-group metals, DD-RSH-CAM's gap was always wider than the measured one, by 0.7 eV on average. So this gap may be too wide, and levels may lie nearer one edge or both than is given.", "The remaining notes are on the crystal's structure and ground state.", "The gap in r²SCAN is typically 20 to 30% too narrow, by our tests."], "caution": "Some of these results are doubtful; see the notes after them.", "structure": {"cell": {"a": 6.089, "b": 8.526, "c": 5.884}, "sites": [["La", "4c", 0.049, 0.25, 0.4843], ["Y", "4a", 0, 0, 0], ["O", "4c", 0.4405, 0.25, 0.6296], ["O", "8d", 0.1937, 0.569, 0.692]], "relaxed_in": "r²SCAN", "starting_structure": "a calculated one from the Materials Project"}, "values": {"host_band_gap_eV": 7.63, "stable_charges": [1, -1], "further_charges_may_be_stable": true, "transition_levels": [{"charges": "+1/-1", "above_valence_band_eV": 4.62, "below_conduction_band_eV": 3.02}]}, "ground_state": {"method": "r²SCAN", "program": "our DFT code", "energy_above_hull_meV_per_atom": 16, "magnetic_order": "none"}, "notes_on_the_results": {"notes": ["VASP then relaxed the perfect cell and five of the defect's structures in DD-RSH-CAM, on the same lattice. The perfect cell's atoms moved by up to 0.02 Å, which gained 0.02 eV, and the defect's structures were given the same moves beforehand. The valence-band top is the perfect cell's highest level, moved by r²SCAN's step from its k-point to the true top. The gap of 7.63 eV is DD-RSH-CAM's by our DFT code on r²SCAN's structure, plus the 0.02 eV by which relaxing widened it at the cell's k-point. DD-RSH-CAM's share of exact exchange falls from 100% at short range to 24% at long range, which is the inverse of the crystal's electronic permittivity, and is half way between at 0.3 Å.", "With r²SCAN, VASP also relaxed the states that are stable or nearly so in a larger supercell, of 200 atoms whose images lie 15.8 Å apart, and corrected them likewise. That changed their energies by −0.01 eV at +1, +0.07 eV at 0, +0.08 eV at −1, +0.08 eV at −2 and +0.10 eV at −3. DD-RSH-CAM wasn't run in that cell, and its energies at those charges are given the same changes.", "As the Fermi level rises through the gap, the defect's charge seems to go from +1 to −1, then −2, then −3. (+1/−1) lies 4.62 eV above the valence-band top and 3.02 eV below the conduction-band bottom. It takes more than one electron at once (negative U), and there the charge 0 lies 1.56 eV higher. (−1/−2) isn't settled, and came out 6.41 eV above the valence-band top and 1.23 eV below the conduction-band bottom. (−2/−3) isn't settled, and came out 6.64 eV above the valence-band top and 0.99 eV below the conduction-band bottom.", "Counting from the valence-band top, the study from r²SCAN's energies, in HSE06's gap of 6.3 eV, has (+1/−1) at 3.68 eV; (−1/−2) at 5.48 eV; (−2/−3) at 5.73 eV. That puts (+1/−1) 2.63 eV, (−1/−2) 0.83 eV and (−2/−3) 0.58 eV below HSE06's conduction-band bottom. Not all of that study's levels are settled.", "At a charge of +1, it has 1 O at 0.96 Å. At a charge of −1, it has 2 Y at 2.33 Å, 2 La at 2.39 to 2.53 Å and 4 O at 2.39 to 2.77 Å. At a charge of −2, with one unpaired electron and 64% of the atoms' spin on one Y and one La, it has 2 Y at 2.20 Å, 3 O at 2.36 to 2.51 Å and 2 La at 2.46 to 2.55 Å, and one O atom has moved 1.0 Å away from it. At a charge of −3, it has 2 Y at 2.16 Å, 3 O at 2.35 to 2.59 Å and 2 La at 2.47 to 2.54 Å, and one O atom has moved 1.1 Å away from it.", "The defect's own relaxation in DD-RSH-CAM gained 0.03 eV at +1, 0.23 eV at 0, 0.03 eV at −1, 0.05 eV at −2 and 0.06 eV at −3.", "From H₂ gas at 1000 K and 1 bar, whatever else that would form, H⁺ costs −3.10 eV with the Fermi level at the valence-band top.", "The following capture's numbers are only for information, and aren't settled, since one of its two states isn't counted as stable. At a charge of −2 the defect can capture a hole from the valence-band top, which frees 6.41 eV. The atoms then move, by 10.0 amu^½ Å in mass-weighted distance, and give 1.28 eV to phonons, so the emission peaks at 5.12 eV. Of that relaxation, 0.37 eV is the correction for the cell's size, mostly for the ions' polarisation beyond it. The motion and its forces are only those within the cell. By the forces that set off that motion, the phonons' mean energy is 55 meV, and so the Huang–Rhys factor is 24. That makes the band 0.62 eV wide at half its height in the cold, and 0.70 eV at 300 K. The two states' parabolas cross 5.1 eV up, which is the classical barrier to capture without light. Any error in DD-RSH-CAM's gap passes into these energies.", "At a charge of −3 at least one starting structure didn't settle, or rearranged the whole cell, and is left out. Much of the conduction-band bottom lies on La, whose 4f levels r²SCAN misplaces, so the defect's levels are less sure than usual.", "In r²SCAN another spin lay about as low at a charge of −3. The hybrid wasn't run with that spin, so such a charge may be more stable than it seems here."]}, "run_times": {"this_property": ["Our DFT code, r²SCAN DFPT permittivity and Born charges with their ground state (20 atoms, 36 k-points, further k-points of its own for the field's response): 12 s on 16 vCPUs (AMD EPYC).", "Our DFT code, RPA@r²SCAN dielectric matrix at one q-point with its ground state (20 atoms, 2 k-points, 1,274 empty bands, 150 eV screening cutoff): 46 s on 16 vCPUs (Intel Xeon).", "Our DFT code, DD-RSH-CAM single point (20 atoms, 24 k-points): 41 s on 16 vCPUs (AMD EPYC).", "Our DFT code, DD-RSH-CAM's screened stand-in single point with band energies (20 atoms, 24 k-points, bands at 8 k-points): 3.5 min on 16 vCPUs (Intel Xeon).", "Our DFT code, r²SCAN single point (20 atoms, 36 k-points): 6 s on 4 vCPUs (AMD EPYC 9R45).", "Our DFT code, HSE06 single point with band energies (20 atoms, 24 k-points, bands at 8 k-points): 1.9 min on 16 vCPUs (AMD EPYC).", "Our DFT code, r²SCAN single point with band energies (20 atoms, 64 k-points, bands at 4 k-points): 11 s on 4 vCPUs (AMD EPYC).", "Our DFT code, r²SCAN DFPT Γ-point phonons, permittivity and Born charges with their ground state (20 atoms, 36 k-points, further k-points of its own for the field's response): 5 s on one H100 GPU.", "pydefect, finite-size charge corrections, 46 runs: 1 to 3 s each on 4 vCPUs, summing to 1.8 min.", "Its runs, timed or not, include those on the perfect crystal, and the semilocal search for the defect's structures."]}}